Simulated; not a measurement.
{"material": "amorphous Ti₀.₈Sc₀.₂O₁.₉ on GaN", "family": "amorphous insulators on GaN and silicon carbide", "design": {"channel": "GaN", "host": "Ti", "guest": "Sc", "share": 0.2, "nitrogen": 0}, "what": "one cell of amorphous Ti₀.₈Sc₀.₂O₁.₉", "formula": "Sc8Ti32O76", "method": "Quenched from the melt with the learned potential PET-MAD, which also gave the vibrations, and relaxed with its cell in r²SCAN (our DFT code). The gap with vibrations is from one snapshot, so its difference from the gap at rest is noisy. A gap is at Γ. It passes over one filled level for every 20 anions, and up to as many empty ones that are spread over fewer than ten atoms. The number of empty levels that are passed over is 0 in r²SCAN, 0 in HSE06, and in dielectric-dependent PBE0 0 at rest and 4 in the snapshot. So those four gaps may not all end on the same level. With no empty level passed over in each, and the same filled ones, the gaps would be 3.36, 4.55, 4.99 and 4.75 eV. Our DFT code is version 0.2.0, and VASP is version 6.6.1, in our patched build r10. PET-MAD gives forces in two ways, as the gradient of its energy and by a quicker direct prediction, which needn't agree with it. This cell was quenched with the gradient, and the glasses in the method's own check against measurements with the direct forces. The optical permittivity is from r²SCAN in VASP.", "check_against_measurements": {"summary": "Barriers for holes were compared with 18 photoemission values from three groups, mostly of simple oxides on GaN. A change of insulator within one group's values was 0.63 eV off, against 1.03 eV for predicting no change, but among the metal oxides alone it was hardly better than predicting no change. Barriers for electrons failed the same check (1.6 eV off, no better than no change), and oxynitrides, the interface's own dipole and the other properties are unchecked.", "properties": {"barrier for holes": {"bar": "missed, with an error in a change of 0.63 eV, where 0.5 was allowed and predicting no change gives 1.03", "least_change_taken_as_resolved": "0.65 eV"}}, "failed": {"barrier for electrons": "an error in a change of 1.63 eV, against a bar of 0.50 and 1.60 for predicting no change"}}, "known_limit": "Against 12 measured cases on GaN and SiC, ten of this method's conduction edges were within about 0.8 eV, as often high as low. MgO's was about 3 eV too low, and that of an oxide of Al and Ti 1.5 eV too high. So a change in the barrier for electrons between insulators was no better than predicting none.", "caveats": ["By our own rule, a cell is partly crystallised if its cations' strongest Bragg peak is over half a perfect crystal's. Glassy ones have 0.15 to 0.4 of it, and some lie between.", "The hybrid's gaps of these glasses can miss those of real films by about 2 eV either way. Silica's is 9.9 eV against a measured 8.9 (Afanas'ev and Stesmans, 2000), and MgO's barriers on GaN are 2.3 eV for holes and 0.1 for electrons, against a measured 1.2 and 2.8 (Supardan and colleagues, 2019)."], "quench_ps": 14.1, "partly_crystallised": false, "density_g_cm3": 3.412, "optical_permittivity_zz": 4.633, "gap_ev": {"r2scan": 3.357, "hse06": 4.553, "dielectric_dependent_pbe0": 4.992, "dielectric_dependent_pbe0_with_vibrations": 4.964}, "cations": {"Sc": {"anions_around": 5.625, "median_bond_angstrom": 2.099}, "Ti": {"anions_around": 5.312, "median_bond_angstrom": 1.902}}, "largest_force_left_ev_angstrom": 0.047, "structure_from_learned_potential": {"lattice_angstrom": [[11.491, 0.0, 0.0], [0.0, 11.491, 0.0], [0.0, 0.0, 11.491]], "sites_fractional": [["O", 0.601, 0.8816, 0.7958], ["Sc", 0.756, 0.1837, 0.7579], ["O", 0.8284, 0.091, 0.1692], ["O", 0.8764, 0.5228, 0.7187], ["Ti", 0.3311, 0.9151, 0.5155], ["O", 0.2112, 0.0196, 0.2724], ["Ti", 0.7208, 0.7249, 0.2422], ["O", 0.2983, 0.7959, 0.6244], ["Ti", 0.7327, 0.5963, 0.7066], ["O", 0.0256, 0.3709, 0.6962], ["O", 0.4802, 0.2064, 0.5287], ["Ti", 0.944, 0.8099, 0.7927], ["O", 0.3496, 0.4102, 0.4485], ["Ti", 0.7517, 0.6439, 0.9636], ["O", 0.268, 0.5598, 0.7377], ["O", 0.6104, 0.2544, 0.2323], ["Ti", 0.7335, 0.0124, 0.2545], ["Ti", 0.2795, 0.4601, 0.5903], ["O", 0.4348, 0.3889, 0.1406], ["Ti", 0.1347, 0.414, 0.1262], ["O", 0.3489, 0.6458, 0.9241], ["O", 0.41, 0.8725, 0.1504], ["O", 0.8805, 0.5347, 0.9665], ["O", 0.8983, 0.4481, 0.4823], ["O", 0.5676, 0.7355, 0.2583], ["Ti", 0.1254, 0.8653, 0.2833], ["O", 0.9487, 0.6795, 0.5628], ["O", 0.399, 0.2123, 0.3336], ["Ti", 0.2627, 0.6724, 0.0632], ["O", 0.0201, 0.7692, 0.3753], ["O", 0.2938, 0.0753, 0.5192], ["Ti", 0.5202, 0.102, 0.6441], ["O", 0.794, 0.6385, 0.1305], ["O", 0.9941, 0.4467, 0.1846], ["O", 0.0509, 0.1075, 0.5735], ["O", 0.6495, 0.5678, 0.8477], ["O", 0.034, 0.0959, 0.0154], ["Ti", 0.016, 0.2115, 0.6996], ["Ti", 0.2719, 0.1621, 0.2363], ["O", 0.9176, 0.2108, 0.8355], ["O", 0.4615, 0.4197, 0.8975], ["Ti", 0.8765, 0.7618, 0.4442], ["Ti", 0.1499, 0.197, 0.9507], ["O", 0.8536, 0.3231, 0.0373], ["Sc", 0.7367, 0.4702, 0.4198], ["Sc", 0.8723, 0.0737, 0.4975], ["Ti", 0.6259, 0.4018, 0.9154], ["O", 0.878, 0.925, 0.7179], ["O", 0.0858, 0.7639, 0.7253], ["O", 0.5918, 0.2554, 0.709], ["O", 0.4771, 0.6778, 0.7321], ["Sc", 0.7234, 0.8888, 0.6547], ["O", 0.7576, 0.4307, 0.2488], ["O", 0.322, 0.2117, 0.9263], ["Ti", 0.4079, 0.7514, 0.2704], ["Sc", 0.8696, 0.1504, 0.0129], ["O", 0.8216, 0.7092, 0.8248], ["O", 0.6622, 0.4829, 0.0502], ["O", 0.2271, 0.0186, 0.9738], ["O", 0.773, 0.6507, 0.3778], ["Sc", 0.2401, 0.7413, 0.8086], ["Ti", 0.4639, 0.8324, 0.7243], ["O", 0.5458, 0.4885, 0.3117], ["Ti", 0.3617, 0.042, 0.8945], ["Ti", 0.0899, 0.9314, 0.0147], ["O", 0.2236, 0.7653, 0.2188], ["O", 0.7465, 0.058, 0.9078], ["O", 0.134, 0.1632, 0.7973], ["O", 0.6942, 0.789, 0.9925], ["O", 0.4976, 0.0079, 0.9695], ["O", 0.1409, 0.5516, 0.5496], ["O", 0.3543, 0.8823, 0.8273], ["O", 0.1789, 0.7893, 0.9727], ["Ti", 0.5626, 0.3606, 0.5962], ["Ti", 0.4306, 0.2832, 0.0233], ["O", 0.4382, 0.4486, 0.6575], ["O", 0.196, 0.2503, 0.1277], ["O", 0.1687, 0.8961, 0.4629], ["O", 0.6471, 0.9667, 0.1142], ["O", 0.6747, 0.0593, 0.649], ["Ti", 0.3704, 0.5024, 0.2972], ["O", 0.0848, 0.3438, 0.9628], ["Ti", 0.4896, 0.0013, 0.1479], ["Sc", 0.924, 0.3949, 0.8651], ["O", 0.8613, 0.1973, 0.6231], ["Ti", 0.8524, 0.4595, 0.1181], ["O", 0.6674, 0.4851, 0.6008], ["Ti", 0.5976, 0.4086, 0.1906], ["O", 0.97, 0.8832, 0.9265], ["O", 0.3562, 0.6338, 0.379], ["O", 0.7477, 0.3538, 0.8299], ["O", 0.391, 0.8647, 0.386], ["Ti", 0.1268, 0.0658, 0.4407], ["O", 0.0395, 0.8943, 0.1572], ["O", 0.5566, 0.0371, 0.2945], ["Ti", 0.6506, 0.9394, 0.9489], ["O", 0.381, 0.6198, 0.164], ["O", 0.9923, 0.0336, 0.3727], ["O", 0.8248, 0.8998, 0.5045], ["O", 0.7312, 0.1093, 0.3921], ["Ti", 0.314, 0.2399, 0.4752], ["O", 0.793, 0.86, 0.2813], ["O", 0.4862, 0.9363, 0.596], ["Sc", 0.1224, 0.7327, 0.5468], ["O", 0.2409, 0.3132, 0.6076], ["O", 0.184, 0.2147, 0.3801], ["Ti", 0.4109, 0.5482, 0.8041], ["O", 0.4142, 0.0959, 0.7538], ["O", 0.7098, 0.7194, 0.6168], ["O", 0.1703, 0.552, 0.0502], ["Ti", 0.9811, 0.5018, 0.5953], ["O", 0.3994, 0.1387, 0.1269], ["O", 0.2291, 0.4476, 0.2488], ["Ti", 0.5771, 0.1893, 0.3657], ["O", 0.5824, 0.2638, 0.9941], ["O", 0.6402, 0.3232, 0.4544]]}, "structure_after_r2scan": {"lattice_angstrom": [[11.551, 0.11, 0.308], [0.11, 11.123, 0.038], [0.308, 0.038, 11.778]], "sites_fractional": [["O", 0.5934, 0.8958, 0.7851], ["Sc", 0.7661, 0.1783, 0.7476], ["O", 0.8204, 0.093, 0.1618], ["O", 0.8911, 0.5269, 0.7189], ["Ti", 0.3398, 0.909, 0.5063], ["O", 0.211, 0.0292, 0.2814], ["Ti", 0.7232, 0.7098, 0.2509], ["O", 0.3033, 0.795, 0.6235], ["Ti", 0.7421, 0.5849, 0.706], ["O", 0.0355, 0.3623, 0.697], ["O", 0.487, 0.2063, 0.5237], ["Ti", 0.9494, 0.8053, 0.8062], ["O", 0.3347, 0.416, 0.4633], ["Ti", 0.7343, 0.6499, 0.9593], ["O", 0.2829, 0.5551, 0.7581], ["O", 0.609, 0.2685, 0.2252], ["Ti", 0.7151, 0.0155, 0.2401], ["Ti", 0.292, 0.4531, 0.6165], ["O", 0.4364, 0.389, 0.1184], ["Ti", 0.1229, 0.4141, 0.1322], ["O", 0.3646, 0.6467, 0.9325], ["O", 0.4152, 0.8618, 0.1462], ["O", 0.8717, 0.5412, 0.9555], ["O", 0.923, 0.4407, 0.4821], ["O", 0.569, 0.7109, 0.2599], ["Ti", 0.122, 0.8683, 0.2855], ["O", 0.9747, 0.6762, 0.5599], ["O", 0.3945, 0.2274, 0.3358], ["Ti", 0.2687, 0.6714, 0.0701], ["O", 0.0027, 0.7775, 0.3546], ["O", 0.3033, 0.0693, 0.5094], ["Ti", 0.5359, 0.0975, 0.6347], ["O", 0.789, 0.6565, 0.1149], ["O", 0.9746, 0.454, 0.1757], ["O", 0.0894, 0.0897, 0.6002], ["O", 0.644, 0.568, 0.841], ["O", 0.0216, 0.098, 0.0116], ["Ti", 0.0295, 0.1966, 0.7068], ["Ti", 0.26, 0.1786, 0.2477], ["O", 0.9173, 0.2035, 0.8335], ["O", 0.4768, 0.4106, 0.8883], ["Ti", 0.885, 0.7507, 0.4549], ["Ti", 0.1436, 0.1996, 0.96], ["O", 0.8357, 0.3273, 0.0281], ["Sc", 0.7674, 0.4617, 0.4182], ["Sc", 0.8394, 0.073, 0.4933], ["Ti", 0.6365, 0.3969, 0.9163], ["O", 0.8996, 0.9227, 0.7219], ["O", 0.0936, 0.7509, 0.7417], ["O", 0.6076, 0.2489, 0.6913], ["O", 0.4818, 0.6863, 0.7286], ["Sc", 0.7453, 0.8732, 0.6737], ["O", 0.737, 0.465, 0.2433], ["O", 0.3187, 0.2176, 0.9293], ["Ti", 0.4113, 0.7476, 0.2656], ["Sc", 0.8547, 0.1467, 0.0036], ["O", 0.808, 0.7231, 0.8178], ["O", 0.6552, 0.496, 0.0441], ["O", 0.2229, 0.0195, 0.9824], ["O", 0.7841, 0.6443, 0.3842], ["Sc", 0.2432, 0.7353, 0.8241], ["Ti", 0.4593, 0.8436, 0.7178], ["O", 0.5033, 0.4787, 0.3129], ["Ti", 0.3489, 0.0511, 0.8854], ["Ti", 0.0846, 0.933, 0.0201], ["O", 0.2202, 0.7689, 0.2137], ["O", 0.7404, 0.0547, 0.8934], ["O", 0.1414, 0.1586, 0.8107], ["O", 0.6589, 0.7911, 0.9789], ["O", 0.4776, 0.0197, 0.9665], ["O", 0.1572, 0.5453, 0.5742], ["O", 0.3428, 0.8866, 0.8226], ["O", 0.1796, 0.7844, 0.9813], ["Ti", 0.5758, 0.3623, 0.5871], ["Ti", 0.4392, 0.2737, 0.0176], ["O", 0.4542, 0.4543, 0.6535], ["O", 0.1754, 0.2458, 0.1328], ["O", 0.1726, 0.8841, 0.4603], ["O", 0.6343, 0.9833, 0.0988], ["O", 0.6942, 0.0483, 0.634], ["Ti", 0.3403, 0.5049, 0.3174], ["O", 0.0754, 0.3491, 0.9671], ["Ti", 0.4781, 0.0061, 0.1443], ["Sc", 0.9261, 0.3945, 0.8608], ["O", 0.8815, 0.1853, 0.619], ["Ti", 0.8386, 0.47, 0.1064], ["O", 0.6912, 0.4756, 0.5938], ["Ti", 0.58, 0.4253, 0.1908], ["O", 0.9653, 0.8754, 0.9397], ["O", 0.3239, 0.6466, 0.383], ["O", 0.7534, 0.3561, 0.8157], ["O", 0.4053, 0.8659, 0.3761], ["Ti", 0.1277, 0.0624, 0.4548], ["O", 0.0413, 0.9134, 0.1644], ["O", 0.5425, 0.047, 0.2818], ["Ti", 0.6303, 0.9482, 0.9375], ["O", 0.375, 0.6118, 0.174], ["O", 0.9894, 0.0491, 0.3995], ["O", 0.8279, 0.8924, 0.5105], ["O", 0.7113, 0.1057, 0.3822], ["Ti", 0.3148, 0.2392, 0.4831], ["O", 0.7659, 0.8619, 0.2723], ["O", 0.4877, 0.936, 0.5834], ["Sc", 0.1454, 0.7312, 0.5702], ["O", 0.2643, 0.2988, 0.6303], ["O", 0.1818, 0.2215, 0.4002], ["Ti", 0.4295, 0.5516, 0.8118], ["O", 0.4305, 0.0938, 0.7483], ["O", 0.7305, 0.7077, 0.6119], ["O", 0.1793, 0.5466, 0.0556], ["Ti", 0.9976, 0.4955, 0.5962], ["O", 0.3878, 0.148, 0.1338], ["O", 0.2116, 0.4355, 0.2559], ["Ti", 0.5659, 0.1995, 0.3575], ["O", 0.5939, 0.2519, 0.985], ["O", 0.6454, 0.3313, 0.4403]]}, "run_times": ["r²SCAN and HSE06 on the channel's crystal in our DFT code (4 atoms): 11 s on 16 vCPUs (Intel Xeon).", "melt and quench of the insulator on the channel with PET-MAD, 10 runs (293 atoms): 1,349 to 1,757 s each on 16 vCPUs (AMD EPYC, Intel Xeon).", "r²SCAN relaxation of the stack in our DFT code, 10 runs (383 atoms): 433 to 1,318 s each on 16 vCPUs (Intel Xeon).", "melt, quench and vibrations of the glass with PET-MAD, on its energy's gradient, 6 runs (116 atoms): 4,211 to 4,891 s each on 4 vCPUs (AMD EPYC).", "r²SCAN relaxation of the glass in our DFT code, 6 runs (116 atoms): 177 to 601 s each on 16 vCPUs (AMD EPYC, Intel Xeon).", "levels of the glass in our DFT code, once with HSE06 and twice with dielectric-dependent PBE0, 6 runs (116 atoms): 321 to 1,067 s each on 16 vCPUs (AMD EPYC, Intel Xeon)."]}